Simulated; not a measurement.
{"formula": "Li5Ni4AlO10", "space_group": "P1", "property": "band gap", "method": {"name": "HSE06, without phonons or spin–orbit coupling", "program": "dft", "known_error": "In our tests on 44 magnetic insulators of 3d metals, HSE06 missed the measured gap, mostly an edge of absorption, by 0.7 eV on average, and was usually too wide."}, "notes": ["The remaining notes are on the crystal's structure and ground state.", "r²SCAN+U can choose the wrong magnetic order, or give one to a crystal that really has none."], "caution": "The crystal's structure or ground state is in some doubt; see the notes after the results.", "values": {"band_gap_eV": 2.23, "gap_type": null, "least_direct_gap_eV": null, "sizes_of_the_largest_moments_within_atomic_spheres_μB": {"Ni": 0.9, "O": 0.12}}, "structure": {"cell": {"a": 2.887, "b": 4.952, "c": 11.726, "alpha": 96.07, "beta": 95.25, "gamma": 90.74}, "sites": [["Li", "1a", 0, 0, 0], ["Li", "1a", 0.1697, 0.3991, 0.4061], ["Li", "1a", 0.3919, 0.7894, 0.8008], ["Li", "1a", 0.5888, 0.1955, 0.2036], ["Li", "1a", 0.7746, 0.5961, 0.603], ["Ni", "1a", 0.0906, 0.6961, 0.2031], ["Ni", "1a", 0.5142, 0.4967, 0.0023], ["Ni", "1a", 0.6649, 0.8943, 0.4042], ["Ni", "1a", 0.8815, 0.2964, 0.8014], ["Al", "1a", 0.2737, 0.0961, 0.6028], ["O", "1a", 0.0806, 0.022, 0.305], ["O", "1a", 0.1014, 0.37, 0.1015], ["O", "1a", 0.249, 0.7712, 0.5048], ["O", "1a", 0.2962, 0.4209, 0.7009], ["O", "1a", 0.4666, 0.1694, 0.9012], ["O", "1a", 0.5766, 0.5723, 0.3023], ["O", "1a", 0.6044, 0.8196, 0.1037], ["O", "1a", 0.7336, 0.2168, 0.5095], ["O", "1a", 0.8148, 0.9755, 0.696], ["O", "1a", 0.927, 0.6215, 0.9023]], "relaxed_in": "r²SCAN+U (U = 2.4 eV on Ni)", "starting_structure": "a guess, made by putting other elements into another crystal's structure, and relaxing or resizing it with learned potentials"}, "ground_state": {"method": "r²SCAN+U", "program": "dft", "energy_above_hull_meV_per_atom": 4, "band_gap_eV": 0.67, "magnetic_order": "antiferromagnetic"}, "notes_on_the_results": {"notes": ["Whether the gap is direct is left open, since the calculated cell, of 40 atoms, is nearly 10 copies of a smaller one, whose bands it folds together.", "The remaining notes are on the crystal's structure and ground state.", "In rougher runs, whose k-points may differ, another magnetic order lies only 1.5 meV per Ni above the one that is given, and has a gap in r²SCAN+U that is about 0.3 eV wider."]}, "run_times": {"this_property": ["HSE06 single point with band energies (40 atoms, 24 k-points, bands at 6 k-points, spin-polarised): 4.4 min on 16 vCPUs (Intel Xeon)."]}}